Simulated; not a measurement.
{"formula": "Sc3Co2", "space_group": "C2/m", "property": "orbital make-up of the electronic states", "method": {"name": "r²SCAN, with Löwdin's projections of the states", "program": "our DFT code", "known_error": "In our tests on 61 crystals, our DFT code and VASP agreed within 0.05 eV on a centre and 1 point on a share nine times in ten, but another choice of orbitals often changes a share by 10 to 60% of itself, and typically moves a centre by 0.1 eV, or by 0.3 for an early metal's d and 0.7 for a metal's p."}, "notes": ["Our DFT code projects the states on free atoms' orbitals, made orthogonal by Löwdin's method, and our own script averages over energy, so counts and shares are approximate.", "A shell's centre is the mean energy of the middle 80% of its filled states, over all its element's atoms, and its marks are the means around their 10% and 90% points. Its count includes its share of the bonds, so a formally empty shell has one too.", "Energies are from the Fermi level, and states are counted down to −12 eV, or −17 for Sc 3d. A shell may have gaps between its marks, so its centre is a mean and needn't be a level. Weight in a distant band can pull a mark far out, and the centre too.", "Densities of states are of both spins, and are converged to about 5%, except beside narrow peaks and in dips. Those at the Fermi level are averaged over about 0.1 eV, so beside a steep edge they take in its tail.", "The rest of the states lies in shells that aren't named, such as most elements' outer s, or in no orbital, as between the atoms. Most metals' empty p shells aren't projected on, so their neighbours' counts and shares take in part of that weight.", "The d shell of Sc is wide enough to take in part of the neighbours' states, so its weight in the filled states and at the Fermi level can be too high.", "The remaining notes are on the crystal's structure and ground state.", "r²SCAN puts the magnetic metals Cr, Fe and Co too low in energy beside many of their compounds, so one that has been made can seem unstable, most of all where that element is among its competing phases.", "r²SCAN can give a metal moments that are too large, or that the real one lacks, and can choose the wrong order."], "values": {"filled_shells": {"Sc 3d": {"electrons_per_atom": 1.9, "centre_eV": -1.61, "lower_mark_eV": -3.1, "upper_mark_eV": -0.3}, "Co 3d": {"electrons_per_atom": 8.0, "centre_eV": -1.8, "lower_mark_eV": -2.8, "upper_mark_eV": -0.8}}, "states_at_the_fermi_level_per_eV_per_atom": 0.56, "mean_states_per_eV_per_atom_in_ranges_from_the_fermi_level": {"−1.5 to 0 eV": 1.2, "−0.3 to 0 eV": 0.62, "0 to 0.3 eV": 0.79, "0 to 1.5 eV": 0.94}, "shares_at_the_fermi_level_percent": {"Sc 3d": 55, "Co 3d": 24, "the rest": 21}, "states_at_the_fermi_level_per_eV_per_atom_of_its_element": {"Sc 3d": 0.52, "Co 3d": 0.34}}, "structure": {"cell": {"a": 13.387, "b": 3.32, "c": 8.797, "beta": 112.29}, "sites": [["Sc", "4i", 0.1009, 0, 0.1933], ["Sc", "4i", 0.36, 0, 0.108], ["Sc", "4i", 0.3642, 0, 0.4705], ["Co", "4i", 0.0265, 0, 0.6551], ["Co", "4i", 0.2467, 0, 0.7765]], "relaxed_in": "r²SCAN", "starting_structure": "a calculated one, made by putting other elements into a structure from the Materials Project or the Crystallography Open Database and relaxing it with the learned potential PET-OMat"}, "ground_state": {"method": "r²SCAN", "program": "our DFT code", "energy_above_hull_meV_per_atom": 105, "magnetic_order": "antiferromagnetic"}, "notes_on_the_results": {"notes": ["Within 1.5 eV of the Fermi level the density of states, per eV and atom and averaged over about 0.1 eV, is highest (2.05) at −0.85 eV. Within 1.5 eV of the Fermi level it is lowest (0.55) at −0.05 eV."]}, "run_times": {"this_property": ["Our DFT code, r²SCAN single point with density of states (10 atoms, 605 k-points, 3,200-point k-mesh for the density of states, spin-polarised): 6.3 min on 16 vCPUs (AMD EPYC)."]}}